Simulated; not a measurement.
{"formula": "Sc2MnNi3", "space_group": "P6_3/mmc", "property": "magnetic moments under pressure", "method": {"name": "r²SCAN, from cells of slightly less and more volume with the shape and atoms relaxed, at 0 K", "program": "dft", "known_error": "In our tests of r²SCAN on three strongly magnetic metals, the net moment's fall with pressure was within 12% of the measured one in two of them, but three times too small in YFe₂, and in 29 crystals whose d ln m/d ln V was 1 or more, another meta-GGA found no magnetic order in half, and typically differed by a factor of two in the rest."}, "notes": ["The remaining notes are on the crystal's structure and ground state.", "r²SCAN can give a metal moments that are too large, or that the real one lacks, and can choose the wrong order."], "structure": {"cell": {"a": 4.993, "c": 7.89}, "sites": [["Sc", "4f", "1/3", "2/3", 0.0637], ["Mn", "2a", 0, 0, 0], ["Ni", "6h", 0.8287, 0.6574, 0.25]], "relaxed_in": "r²SCAN", "starting_structure": "a calculated one from the Alexandria database"}, "values": {"log_moment_slope_with_log_volume": 0.9, "hydrostatic_bulk_modulus_GPa": 129}, "ground_state": {"method": "r²SCAN", "program": "dft", "energy_above_hull_meV_per_atom": 0, "magnetic_order": "ferromagnetic"}, "notes_on_the_results": {"notes": ["With 2% less and more volume (steps of 0.02 in ln V), and the shape and atoms relaxed, in the same magnetic order, the pressure changes by +2.68 and −2.46 GPa, which is a bulk modulus of 129 GPa. Each 1% of volume changes a by 0.35% and c by 0.30%.", "The integral of the spin density's size, which is 0.99 μB per atom, changes by −1.82% when squeezed and by +1.77% when stretched, so d ln m/d ln V is 0.90. The net moment changes by −0.055 and +0.050 μB per formula unit."]}, "run_times": {"this_property": ["r²SCAN relaxation in a fixed cell, 5 runs (12 atoms, 700 k-points, spin-polarised): from 11 s to 51 s (both of those: 1 step) on 16 vCPUs, summing to 2.1 min."]}}